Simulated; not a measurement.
{"material": "amorphous SiO₂/largely crystalline HfO₂ with an oxide layer of Sc, at 10.9×10¹⁴ cations/cm²", "family": "thinner and thicker dipole layers between amorphous silica and largely crystalline hafnia", "design": {"dopant": "Sc", "codopant": null, "share": 50, "cations": 12}, "added_cations_1e14_per_cm2": {"Sc": 10.88}, "method": "Learned potentials made this structure. NEP89 quenched the two films, and PET-MAD relaxed them, and then, with every mass set to 25 u, melted the middle of the stack at 5000 K, held it at 3200 K for 4.5 ps, cooled it to 1400 K in 9 ps and then to 100 K, and relaxed it. r²SCAN at 500 eV (PAW, Γ point, dipole correction) then relaxed it for up to 12 steps, towards 0.12 eV/Å. Atoms tagged 0 stayed where the potentials put them, and those tagged 2 moved as one body. The undoped stacks' and crystalline oxides' values were calculated beforehand in the DFT code, with the same PAW files. A threshold shift is the vacuum step of a blank, which is the same stack with a layer of HfO₂, less this stack's. The blank's layer has as many cations as this one. What HSE06 adds to the blank is taken from a blank with eight. No cell was tested for whether bonds still join the silica to the hafnia.", "check_against_measurements": "At this dose the method failed its check. With La, Al and Y, mean shifts from the blank were 0.37 V off, where predicting no shift gives 0.29, though the three came out in the measured order. From the stack with no layer, which wasn't the check's zero, they were 0.20 V off. The measured values were interpolated or scaled from other doses, and the other elements and quantities are unchecked at this one. Measured with Sc alone, in other stacks: −0.05 V for a whole film of its oxide, with fixed charge taken out (Adachi et al., ECS Transactions 11(4), 157, 2007).", "limits": "There is no silicon channel, gate metal or fixed charge, and the layer was put at the interface by hand. The potentials have no explicit long-range electrostatics. PET-MAD's energies favour large dipoles more than r²SCAN's do, so it probably exaggerates differences between layers. The slab's free faces can set its gap. The melt's height is fixed by an assumed volume for each oxide, which the added thickness mostly repeats.", "note": "This is one small glass. Its step scatters from glass to glass by 0.6 to 1.2 V, depending on the layer, so only the mean of many is a prediction. A state's shares are as the DFT code divides it among the atoms, and another division would give other shares.", "zero_of_the_shifts": "The blank only adds HfO₂ to HfO₂, which should shift nothing, yet its vacuum step lies 0.41 ± 0.05 V from that of the stack with no layer, for an unknown cause. So the zero of these shifts is unsure by about that much, and those from the blank were mostly more negative than the measured ones. This layer's mean shift is negative from the blank and positive from the stack with no layer, so the calculation doesn't show which way it moves a threshold.", "threshold_shift_of_all_cells_V": {"mean": -0.152, "standard_error": 0.078, "cells": 127, "mean_from_the_stack_with_no_layer": 0.263}, "r2SCAN": {"vacuum_step_hafnia_less_silica_eV": -0.218, "slab_gap_eV": 4.136, "highest_filled_state_shares": {"O": 0.95, "Si": 0.0, "Hf": 0.04, "Sc": 0.01}, "lowest_empty_state_shares": {"O": 0.6, "Si": 0.37, "Hf": 0.0, "Sc": 0.03}, "threshold_shift_V": -1.128, "largest_force_left_eV_per_angstrom": 0.056, "dopants": {"Sc": {"effective_coordination_number": 4.68, "oxygen_bond_angstrom": 2.056, "share_of_its_oxygens_on_Si": 0.45, "share_of_its_oxygens_on_Hf": 0.39}}, "Si_O_Si_bridges": 40, "oxygens_on_one_Si": 16, "O_O_bonds": 0}, "HSE06_on_that_structure": {"vacuum_step_hafnia_less_silica_eV": -0.232, "slab_gap_eV": 5.05}, "structure_from_the_learned_potentials": {"cell_angstrom": [10.5, 10.5, 29.0], "elements": "O Si Si Si O O O Si O O O O O O O Si O O Si Si O O Si O O Si O O Si O Si O Si O Si O O O Si O O O O O Si Si O O O Si O O O O Si O O Si O O O O O Si O Si O Si Si Si O O O O Hf O O O Hf Hf O Hf O Hf Hf O O Hf O O O O Hf O O O O Hf Hf O O O Hf O O Hf O O O O Hf O Hf Hf O O Hf Hf Hf O O O O O O O O O Hf O O Hf Hf Hf Hf O O O O Hf O O O O Sc Sc O O Sc O O O Sc O O Sc Sc Sc O O O O O O Sc Sc Sc Sc O Sc O O O O", "tags": "000101011001010100111011011100010111100000010000100101010111101011000101121212111112222212121112122222221121222112121211212212111121221211222111111111111111111111111111111111", "positions_angstrom": [[7.743, 0.365, 5.401], [9.655, 6.299, 8.02], [7.18, 1.645, 6.276], [8.088, 7.243, 10.569], [1.966, 5.513, 5.603], [2.967, 3.729, 9.683], [10.245, 7.582, 7.235], [2.72, 9.41, 10.128], [5.756, 0.476, 13.757], [6.762, 8.245, 5.206], [7.498, 1.3, 7.854], [10.103, 10.43, 10.12], [8.402, 5.485, 7.369], [8.795, 8.534, 11.305], [0.429, 5.288, 7.941], [1.862, 8.868, 12.87], [3.124, 0.401, 6.627], [3.268, 7.054, 7.365], [4.108, 9.78, 16.954], [3.674, 3.393, 11.15], [6.684, 7.75, 9.955], [9.973, 4.476, 5.649], [5.127, 7.611, 10.469], [5.166, 7.151, 12.008], [5.882, 6.712, 7.194], [2.348, 6.474, 14.908], [7.747, 6.289, 11.873], [7.391, 10.34, 9.97], [1.796, 0.036, 7.497], [5.55, 1.588, 6.077], [4.544, 6.226, 7.952], [2.0, 8.483, 11.265], [3.195, 3.532, 8.044], [9.139, 6.66, 9.512], [0.684, 3.039, 12.318], [10.073, 4.184, 12.416], [0.482, 2.148, 13.698], [1.057, 1.199, 8.392], [6.973, 10.341, 8.403], [4.412, 6.795, 5.067], [4.245, 4.676, 7.57], [9.366, 8.758, 5.215], [4.045, 2.17, 8.152], [4.774, 2.188, 11.278], [7.913, 9.271, 5.796], [8.308, 4.665, 5.972], [7.144, 5.593, 5.168], [2.264, 9.379, 8.543], [2.339, 3.186, 12.219], [2.872, 6.86, 5.788], [5.365, 10.351, 8.045], [4.546, 6.435, 9.537], [7.734, 9.245, 7.444], [4.297, 8.99, 10.255], [6.051, 6.814, 5.582], [0.374, 2.24, 10.904], [7.751, 3.126, 5.946], [8.731, 10.145, 10.905], [2.251, 0.42, 10.55], [5.372, 9.897, 18.011], [3.08, 5.844, 18.289], [1.903, 3.441, 7.032], [0.256, 9.116, 13.163], [0.908, 4.65, 6.509], [4.31, 4.61, 11.997], [6.451, 6.745, 12.905], [0.64, 10.018, 6.526], [0.274, 8.526, 6.035], [4.538, 0.976, 7.194], [0.831, 1.013, 9.996], [1.712, 7.989, 5.397], [8.474, 0.529, 12.219], [5.92, 5.884, 18.197], [2.011, 5.848, 22.112], [9.651, 2.314, 19.766], [9.984, 2.353, 21.905], [3.081, 0.506, 16.65], [2.012, 9.348, 22.115], [4.402, 2.362, 19.833], [1.908, 4.172, 18.615], [5.824, 7.674, 20.229], [9.617, 5.783, 19.844], [8.622, 7.545, 19.791], [3.478, 9.347, 23.512], [6.142, 0.604, 22.41], [7.257, 2.355, 22.113], [4.73, 5.853, 21.928], [6.142, 7.602, 22.41], [8.563, 0.587, 19.999], [4.773, 0.601, 23.885], [5.714, 2.368, 18.334], [7.588, 4.104, 23.929], [9.678, 9.344, 19.824], [3.404, 4.166, 20.113], [8.538, 4.082, 20.024], [7.255, 9.354, 22.115], [5.888, 4.143, 20.217], [3.478, 2.347, 23.512], [8.734, 2.352, 23.493], [10.027, 7.603, 23.86], [7.586, 0.605, 23.928], [9.983, 5.852, 21.905], [3.477, 5.847, 23.51], [4.729, 9.353, 21.929], [0.627, 7.673, 20.251], [1.83, 0.702, 18.485], [2.33, 7.597, 23.928], [0.619, 0.611, 20.226], [2.33, 4.097, 23.928], [4.773, 7.599, 23.885], [0.898, 0.598, 22.393], [0.507, 5.903, 18.398], [1.849, 7.477, 18.582], [0.898, 4.097, 22.39], [3.309, 0.452, 19.839], [2.329, 0.597, 23.933], [7.046, 4.047, 18.449], [8.734, 5.851, 23.492], [10.154, 5.719, 16.356], [6.884, 0.727, 16.283], [10.028, 4.099, 23.861], [3.271, 7.601, 20.084], [10.025, 0.602, 23.861], [4.773, 4.101, 23.886], [9.402, 7.566, 16.817], [4.73, 2.354, 21.929], [5.866, 0.543, 20.254], [6.514, 4.084, 16.38], [4.531, 9.241, 19.868], [3.232, 8.834, 17.935], [2.012, 2.346, 22.114], [4.566, 5.899, 19.79], [0.897, 7.598, 22.39], [8.734, 9.352, 23.493], [7.038, 0.727, 18.449], [7.257, 5.853, 22.113], [6.599, 7.712, 16.243], [2.918, 2.45, 18.393], [7.588, 7.602, 23.927], [6.142, 4.103, 22.411], [9.983, 9.352, 21.905], [0.603, 4.034, 20.202], [0.59, 9.404, 18.228], [8.554, 5.474, 17.884], [10.011, 0.385, 13.859], [9.672, 9.49, 16.635], [2.579, 10.245, 13.279], [8.261, 2.358, 18.192], [3.824, 0.615, 14.481], [6.438, 5.584, 14.0], [8.725, 9.512, 14.789], [4.564, 9.387, 15.478], [5.73, 5.924, 16.017], [2.376, 7.655, 13.781], [3.906, 5.993, 15.198], [6.616, 9.484, 15.101], [7.638, 7.417, 17.938], [6.427, 1.57, 12.291], [1.18, 4.207, 16.683], [9.347, 3.924, 15.496], [9.412, 6.285, 14.44], [7.27, 2.844, 13.555], [0.415, 2.156, 18.13], [4.32, 2.602, 14.685], [0.263, 2.644, 15.923], [9.053, 7.96, 13.551], [3.578, 4.292, 13.797], [6.298, 2.424, 15.313], [1.462, 6.968, 16.188], [8.604, 4.492, 13.703], [0.039, 0.619, 15.773], [1.801, 5.125, 14.204], [8.278, 9.527, 18.092], [7.001, 8.145, 13.496]]}, "structure_after_r2SCAN": {"cell_angstrom": [10.5, 10.5, 29.0], "elements": "O Si Si Si O O O Si O O O O O O O Si O O Si Si O O Si O O Si O O Si O Si O Si O Si O O O Si O O O O O Si Si O O O Si O O O O Si O O Si O O O O O Si O Si O Si Si Si O O O O Hf O O O Hf Hf O Hf O Hf Hf O O Hf O O O O Hf O O O O Hf Hf O O O Hf O O Hf O O O O Hf O Hf Hf O O Hf Hf Hf O O O O O O O O O Hf O O Hf Hf Hf Hf O O O O Hf O O O O Sc Sc O O Sc O O O Sc O O Sc Sc Sc O O O O O O Sc Sc Sc Sc O Sc O O O O", "tags": "000101011001010100111011011100010111100000010000100101010111101011000101121212111112222212121112122222221121222112121211212212111121221211222111111111111111111111111111111111", "positions_angstrom": [[7.743, 0.365, 5.401], [9.655, 6.299, 8.02], [7.18, 1.645, 6.276], [8.052, 7.289, 10.517], [1.966, 5.513, 5.603], [2.906, 3.766, 9.645], [10.245, 7.582, 7.235], [2.74, 9.477, 10.109], [5.643, 0.628, 13.595], [6.762, 8.245, 5.206], [7.498, 1.3, 7.854], [10.13, 10.417, 10.107], [8.402, 5.485, 7.369], [8.758, 8.57, 11.25], [0.429, 5.288, 7.941], [1.804, 8.967, 12.83], [3.124, 0.401, 6.627], [3.268, 7.054, 7.365], [4.036, 9.875, 16.741], [3.604, 3.454, 11.117], [6.66, 7.811, 9.878], [9.973, 4.476, 5.649], [5.107, 7.676, 10.409], [5.088, 7.226, 11.943], [5.882, 6.712, 7.194], [2.296, 6.659, 14.787], [7.652, 6.331, 11.787], [7.394, 10.384, 9.961], [1.796, 0.036, 7.497], [5.55, 1.588, 6.077], [4.544, 6.226, 7.952], [2.051, 8.561, 11.257], [3.195, 3.532, 8.044], [9.12, 6.684, 9.494], [0.576, 3.16, 12.212], [9.971, 4.309, 12.211], [0.331, 2.331, 13.613], [1.057, 1.199, 8.392], [6.973, 10.341, 8.403], [4.412, 6.795, 5.067], [4.245, 4.676, 7.57], [9.366, 8.758, 5.215], [4.045, 2.17, 8.152], [4.705, 2.26, 11.197], [7.913, 9.271, 5.796], [8.308, 4.665, 5.972], [7.144, 5.593, 5.168], [2.264, 9.379, 8.543], [2.24, 3.273, 12.154], [2.872, 6.86, 5.788], [5.365, 10.351, 8.045], [4.528, 6.469, 9.523], [7.734, 9.245, 7.444], [4.318, 9.071, 10.196], [6.051, 6.814, 5.582], [0.318, 2.275, 10.841], [7.751, 3.126, 5.946], [8.742, 10.184, 10.889], [2.273, 0.488, 10.516], [5.294, 10.022, 17.79], [2.992, 5.957, 18.064], [1.903, 3.441, 7.032], [0.194, 8.996, 13.064], [0.908, 4.65, 6.509], [4.222, 4.686, 11.944], [6.383, 6.849, 12.824], [0.64, 10.018, 6.526], [0.274, 8.526, 6.035], [4.538, 0.976, 7.194], [0.825, 1.034, 9.985], [1.712, 7.989, 5.397], [8.526, 0.597, 12.176], [5.845, 6.027, 18.005], [1.901, 5.976, 21.88], [9.547, 2.443, 19.561], [9.874, 2.481, 21.673], [3.007, 0.604, 16.452], [1.902, 9.477, 21.883], [4.3, 2.47, 19.596], [1.814, 4.294, 18.392], [5.728, 7.805, 19.995], [9.527, 5.907, 19.624], [8.533, 7.67, 19.57], [3.367, 9.475, 23.28], [6.032, 0.732, 22.178], [7.147, 2.484, 21.881], [4.619, 5.982, 21.696], [6.032, 7.73, 22.179], [8.464, 0.711, 19.789], [4.662, 0.729, 23.653], [5.621, 2.487, 18.108], [7.478, 4.232, 23.697], [9.588, 9.465, 19.613], [3.292, 4.277, 19.881], [8.434, 4.214, 19.814], [7.144, 9.482, 21.884], [5.775, 4.263, 19.989], [3.367, 2.475, 23.28], [8.624, 2.48, 23.261], [9.916, 7.731, 23.628], [7.476, 0.733, 23.696], [9.873, 5.98, 21.673], [3.366, 5.976, 23.278], [4.619, 9.481, 21.697], [0.521, 7.784, 20.024], [1.723, 0.839, 18.24], [2.219, 7.725, 23.697], [0.519, 0.745, 19.992], [2.219, 4.226, 23.696], [4.663, 7.727, 23.654], [0.788, 0.726, 22.161], [0.42, 6.004, 18.176], [1.751, 7.596, 18.349], [0.787, 4.225, 22.158], [3.202, 0.555, 19.57], [2.219, 0.725, 23.701], [6.952, 4.167, 18.247], [8.624, 5.979, 23.261], [10.042, 5.821, 16.16], [6.817, 0.872, 16.09], [9.918, 4.227, 23.629], [3.166, 7.724, 19.86], [9.915, 0.73, 23.629], [4.663, 4.229, 23.655], [9.305, 7.69, 16.581], [4.62, 2.482, 21.698], [5.756, 0.677, 20.028], [6.406, 4.21, 16.202], [4.432, 9.347, 19.64], [3.19, 8.877, 17.669], [1.902, 2.474, 21.883], [4.454, 6.018, 19.566], [0.787, 7.727, 22.159], [8.623, 9.48, 23.261], [6.952, 0.85, 18.251], [7.146, 5.981, 21.882], [6.506, 7.872, 16.052], [2.823, 2.572, 18.153], [7.477, 7.73, 23.695], [6.032, 4.231, 22.179], [9.872, 9.48, 21.673], [0.502, 4.161, 19.98], [0.528, 9.507, 18.03], [8.459, 5.606, 17.67], [10.22, 0.408, 13.737], [9.616, 9.596, 16.463], [2.167, 10.491, 13.264], [8.172, 2.485, 17.979], [3.688, 0.774, 14.327], [6.367, 5.7, 13.913], [8.699, 9.704, 14.627], [4.5, 9.545, 15.246], [5.64, 6.057, 15.879], [2.535, 7.923, 13.784], [3.796, 6.053, 15.108], [6.557, 9.656, 14.928], [7.542, 7.557, 17.741], [6.404, 1.657, 12.153], [1.092, 4.314, 16.422], [9.198, 4.034, 15.344], [9.292, 6.342, 14.277], [7.143, 2.976, 13.389], [0.315, 2.311, 17.929], [4.166, 2.718, 14.582], [0.092, 2.748, 15.802], [8.962, 8.061, 13.499], [3.416, 4.42, 13.717], [6.17, 2.551, 15.157], [1.369, 7.124, 16.038], [8.493, 4.582, 13.538], [0.126, 0.685, 15.653], [1.685, 5.419, 13.961], [8.197, 9.649, 17.884], [6.927, 8.273, 13.346]]}, "run_times": ["melt and quench of 2 cells with the learned potential PET-MAD, 64 runs (174 atoms): 2,165 to 7,647 s each on 4 vCPUs (AMD EPYC, Intel Xeon).", "r²SCAN relaxation, 128 runs (174 atoms): 92 to 1,336 s each on 16 vCPUs (AMD EPYC, Intel Xeon).", "HSE06 single point, 4 runs (174 atoms): 486 to 856 s each on 16 vCPUs (AMD EPYC, Intel Xeon)."]}